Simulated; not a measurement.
{"material": "amorphous Hf₀.₈Al₀.₂O₁.₁₆N₀.₅ on 4H-SiC", "family": "amorphous insulators on GaN and silicon carbide", "design": {"channel": "4H-SiC", "host": "Hf", "guest": "Al", "share": 0.2, "nitrogen": 0.3}, "what": "one cell of amorphous Hf₀.₈Al₀.₂O₁.₁₆N₀.₅", "formula": "Al8Hf32N20O46", "method": "Quenched from the melt with the learned potential PET-MAD, which also gave the vibrations, and relaxed with its cell in r²SCAN (our DFT code). The gap with vibrations is from one snapshot, so its difference from the gap at rest is noisy. A gap is at Γ. It passes over one filled level for every 20 anions, and up to as many empty ones that are spread over fewer than ten atoms. The optical permittivity is from r²SCAN in VASP.", "check_against_measurements": {"summary": "Barriers for holes were compared with 18 photoemission values from three groups, mostly of simple oxides on GaN. A change of insulator within one group's values was 0.63 eV off, against 1.03 eV for predicting no change, but among the metal oxides alone it was hardly better than predicting no change. Barriers for electrons failed the same check (1.6 eV off, no better than no change), and oxynitrides, the interface's own dipole and the other properties are unchecked.", "properties": {"barrier for holes": {"bar": "missed, with an error in a change of 0.63 eV, where 0.5 was allowed and predicting no change gives 1.03", "least_change_taken_as_resolved": "0.65 eV"}}, "failed": {"barrier for electrons": "an error in a change of 1.63 eV, against a bar of 0.50 and 1.60 for predicting no change"}}, "known_limit": "Against 12 measured cases on GaN and SiC, ten of this method's conduction edges were within about 0.8 eV, as often high as low. MgO's was about 3 eV too low, and that of an oxide of Al and Ti 1.5 eV too high. So a change in the barrier for electrons between insulators was no better than predicting none.", "caveats": ["By our own rule, a cell is partly crystallised if its cations' strongest Bragg peak is over half a perfect crystal's. Glassy ones have 0.15 to 0.4 of it, and some lie between.", "The hybrid's gaps of these glasses can miss those of real films by about 2 eV either way. Silica's is 9.9 eV against a measured 8.9 (Afanas'ev and Stesmans, 2000), and MgO's barriers on GaN are 2.3 eV for holes and 0.1 for electrons, against a measured 1.2 and 2.8 (Supardan and colleagues, 2019)."], "quench_ps": 13.8, "partly_crystallised": false, "density_g_cm3": 8.547, "optical_permittivity_zz": 4.907, "gap_ev": {"r2scan": 3.334, "hse06": 4.202, "dielectric_dependent_pbe0": 4.575, "dielectric_dependent_pbe0_with_vibrations": 4.565}, "cations": {"Al": {"anions_around": 4.375, "median_bond_angstrom": 1.86}, "Hf": {"anions_around": 6.281, "median_bond_angstrom": 2.138}}, "largest_force_left_ev_angstrom": 0.052, "structure_from_learned_potential": {"lattice_angstrom": [[11.069, 0.0, 0.0], [0.0, 11.069, 0.0], [0.0, 0.0, 11.069]], "sites_fractional": [["Hf", 0.8165, 0.4158, 0.9298], ["Hf", 0.1247, 0.2878, 0.6051], ["Al", 0.0197, 0.2309, 0.9748], ["Hf", 0.1833, 0.9924, 0.5687], ["N", 0.4653, 0.3482, 0.0305], ["Hf", 0.6377, 0.4127, 0.4265], ["Hf", 0.2114, 0.9859, 0.0724], ["Hf", 0.5315, 0.0303, 0.5146], ["N", 0.1844, 0.4305, 0.472], ["O", 0.3842, 0.1134, 0.0389], ["O", 0.3, 0.6982, 0.2402], ["Hf", 0.4986, 0.0589, 0.2056], ["N", 0.6317, 0.1689, 0.1082], ["Hf", 0.6901, 0.6168, 0.1204], ["N", 0.5056, 0.9259, 0.6766], ["O", 0.1524, 0.6948, 0.9516], ["O", 0.7529, 0.2783, 0.3676], ["O", 0.2814, 0.9017, 0.9296], ["N", 0.6491, 0.4397, 0.2234], ["Hf", 0.3305, 0.306, 0.4155], ["O", 0.8341, 0.5077, 0.0863], ["Hf", 0.3013, 0.2695, 0.1116], ["N", 0.5571, 0.6752, 0.6276], ["N", 0.6668, 0.3552, 0.5978], ["O", 0.1028, 0.5418, 0.1626], ["Hf", 0.1395, 0.799, 0.8093], ["Hf", 0.0872, 0.4462, 0.312], ["Hf", 0.5008, 0.2829, 0.667], ["O", 0.4643, 0.1994, 0.507], ["Al", 0.891, 0.2357, 0.4295], ["Al", 0.6812, 0.8836, 0.983], ["N", 0.7898, 0.7852, 0.0819], ["N", 0.8728, 0.2711, 0.0533], ["N", 0.9923, 0.2799, 0.3045], ["N", 0.1926, 0.173, 0.4621], ["O", 0.8056, 0.7067, 0.6138], ["Al", 0.2951, 0.4543, 0.7484], ["O", 0.9177, 0.079, 0.4253], ["O", 0.5079, 0.6445, 0.0783], ["Hf", 0.9412, 0.9042, 0.0443], ["Al", 0.7878, 0.1246, 0.0571], ["O", 0.5581, 0.9973, 0.8986], ["N", 0.0892, 0.8775, 0.1576], ["O", 0.6838, 0.286, 0.859], ["Al", 0.5572, 0.3135, 0.1724], ["Hf", 0.542, 0.1896, 0.9442], ["O", 0.9757, 0.5328, 0.5711], ["Hf", 0.6494, 0.7528, 0.4727], ["O", 0.4218, 0.1693, 0.7983], ["N", 0.4759, 0.4529, 0.7602], ["Hf", 0.7841, 0.2542, 0.6962], ["O", 0.3188, 0.592, 0.6469], ["O", 0.5849, 0.9026, 0.1158], ["O", 0.9389, 0.2449, 0.8247], ["O", 0.6403, 0.7197, 0.2702], ["Hf", 0.0867, 0.1126, 0.3246], ["Hf", 0.8856, 0.628, 0.4489], ["O", 0.3118, 0.3227, 0.6458], ["O", 0.1979, 0.1331, 0.186], ["O", 0.2961, 0.5031, 0.9049], ["N", 0.062, 0.0683, 0.973], ["O", 0.2345, 0.7513, 0.4874], ["O", 0.0647, 0.6448, 0.3844], ["Hf", 0.3902, 0.7972, 0.5856], ["O", 0.4735, 0.7615, 0.4162], ["Hf", 0.6798, 0.9715, 0.7504], ["Hf", 0.7403, 0.8876, 0.2459], ["N", 0.2695, 0.8845, 0.7004], ["O", 0.8483, 0.019, 0.1689], ["O", 0.4613, 0.4444, 0.4814], ["O", 0.7072, 0.576, 0.4462], ["O", 0.9856, 0.867, 0.8705], ["Hf", 0.7006, 0.6425, 0.7421], ["O", 0.9829, 0.4952, 0.8987], ["Hf", 0.1603, 0.783, 0.3063], ["Al", 0.9864, 0.5235, 0.7353], ["O", 0.7021, 0.9168, 0.5673], ["Hf", 0.9835, 0.0427, 0.7938], ["N", 0.5991, 0.9779, 0.3449], ["Hf", 0.1325, 0.5272, 0.9937], ["O", 0.1142, 0.9412, 0.4005], ["N", 0.0258, 0.9177, 0.6433], ["O", 0.0803, 0.6593, 0.7154], ["Hf", 0.4577, 0.774, 0.2259], ["O", 0.6263, 0.1366, 0.6742], ["O", 0.6668, 0.5472, 0.9289], ["Hf", 0.8863, 0.9349, 0.5281], ["O", 0.1306, 0.1264, 0.6985], ["O", 0.3598, 0.9307, 0.2031], ["O", 0.9332, 0.2803, 0.5765], ["N", 0.4406, 0.2339, 0.2642], ["Hf", 0.1555, 0.5969, 0.551], ["O", 0.6848, 0.7982, 0.8372], ["N", 0.7924, 0.0103, 0.9282], ["Al", 0.4697, 0.5385, 0.6161], ["O", 0.8987, 0.4987, 0.3209], ["O", 0.8368, 0.0669, 0.6785], ["Hf", 0.8305, 0.3671, 0.213], ["O", 0.1508, 0.3227, 0.0091], ["O", 0.3638, 0.9651, 0.4929], ["N", 0.8344, 0.8068, 0.393], ["Hf", 0.3901, 0.9869, 0.8091], ["O", 0.2478, 0.3668, 0.2552], ["O", 0.8216, 0.4876, 0.7519], ["Hf", 0.4775, 0.5061, 0.943], ["O", 0.1307, 0.4356, 0.7226]]}, "structure_after_r2scan": {"lattice_angstrom": [[11.078, -0.186, 0.006], [-0.186, 10.889, 0.113], [0.006, 0.113, 11.188]], "sites_fractional": [["Hf", 0.8157, 0.4193, 0.9326], ["Hf", 0.1275, 0.287, 0.6018], ["Al", 0.0191, 0.2332, 0.974], ["Hf", 0.1861, 0.9875, 0.5636], ["N", 0.4677, 0.3473, 0.0299], ["Hf", 0.6392, 0.4081, 0.4288], ["Hf", 0.2049, 0.9887, 0.067], ["Hf", 0.5368, 0.0339, 0.5128], ["N", 0.1879, 0.4342, 0.4705], ["O", 0.3805, 0.109, 0.0452], ["O", 0.3, 0.6767, 0.2497], ["Hf", 0.491, 0.0529, 0.2098], ["N", 0.629, 0.1668, 0.1115], ["Hf", 0.687, 0.6154, 0.1208], ["N", 0.504, 0.9285, 0.6759], ["O", 0.1444, 0.6983, 0.9501], ["O", 0.7538, 0.2748, 0.3721], ["O", 0.2706, 0.9058, 0.9248], ["N", 0.6517, 0.438, 0.2275], ["Hf", 0.3327, 0.3096, 0.4144], ["O", 0.8321, 0.5107, 0.0862], ["Hf", 0.3013, 0.2711, 0.1164], ["N", 0.5642, 0.6779, 0.6286], ["N", 0.6696, 0.3598, 0.6006], ["O", 0.0968, 0.5366, 0.1537], ["Hf", 0.1328, 0.8028, 0.8059], ["Hf", 0.0921, 0.453, 0.3101], ["Hf", 0.502, 0.2836, 0.6684], ["O", 0.4723, 0.2063, 0.5054], ["Al", 0.8914, 0.234, 0.432], ["Al", 0.6706, 0.8846, 0.985], ["N", 0.7797, 0.7878, 0.0841], ["N", 0.8745, 0.2741, 0.0538], ["N", 0.9929, 0.2833, 0.3074], ["N", 0.195, 0.1736, 0.4607], ["O", 0.8126, 0.7192, 0.6143], ["Al", 0.2973, 0.4543, 0.7458], ["O", 0.9185, 0.076, 0.43], ["O", 0.5061, 0.6398, 0.0774], ["Hf", 0.9355, 0.9035, 0.042], ["Al", 0.7847, 0.1253, 0.058], ["O", 0.5517, 0.99, 0.9003], ["N", 0.0854, 0.8723, 0.153], ["O", 0.6845, 0.2857, 0.8623], ["Al", 0.5575, 0.3119, 0.1733], ["Hf", 0.5417, 0.1881, 0.9484], ["O", 0.9763, 0.5368, 0.5698], ["Hf", 0.6499, 0.7508, 0.4707], ["O", 0.4239, 0.1695, 0.8014], ["N", 0.4768, 0.4538, 0.7585], ["Hf", 0.7859, 0.2583, 0.6986], ["O", 0.3232, 0.5949, 0.6407], ["O", 0.574, 0.9006, 0.1187], ["O", 0.9436, 0.2422, 0.8238], ["O", 0.6362, 0.7152, 0.2717], ["Hf", 0.0845, 0.1149, 0.3257], ["Hf", 0.89, 0.6309, 0.4438], ["O", 0.3138, 0.3234, 0.6435], ["O", 0.194, 0.1312, 0.1859], ["O", 0.2986, 0.5094, 0.8991], ["N", 0.0586, 0.0687, 0.9736], ["O", 0.234, 0.7638, 0.4877], ["O", 0.0705, 0.65, 0.38], ["Hf", 0.3913, 0.7953, 0.5872], ["O", 0.4723, 0.756, 0.4206], ["Hf", 0.6772, 0.9693, 0.7511], ["Hf", 0.7372, 0.8899, 0.2466], ["N", 0.2701, 0.8813, 0.6985], ["O", 0.8498, 0.0211, 0.1684], ["O", 0.4658, 0.4487, 0.4807], ["O", 0.7119, 0.5751, 0.4487], ["O", 0.977, 0.8679, 0.8698], ["Hf", 0.7059, 0.6442, 0.7403], ["O", 0.9857, 0.4911, 0.896], ["Hf", 0.1743, 0.7934, 0.2989], ["Al", 0.9901, 0.5192, 0.7329], ["O", 0.6973, 0.9198, 0.5653], ["Hf", 0.9869, 0.0461, 0.7912], ["N", 0.5976, 0.9766, 0.3443], ["Hf", 0.1349, 0.5268, 0.9888], ["O", 0.1126, 0.9425, 0.3977], ["N", 0.0282, 0.9153, 0.6458], ["O", 0.0871, 0.6561, 0.715], ["Hf", 0.4551, 0.7612, 0.2305], ["O", 0.6301, 0.1395, 0.6773], ["O", 0.6684, 0.5478, 0.9278], ["Hf", 0.884, 0.9278, 0.5358], ["O", 0.1371, 0.1241, 0.6962], ["O", 0.3457, 0.9143, 0.2168], ["O", 0.9342, 0.2787, 0.5769], ["N", 0.4372, 0.2312, 0.2644], ["Hf", 0.1574, 0.6009, 0.5473], ["O", 0.6807, 0.7951, 0.8387], ["N", 0.7836, 0.0134, 0.9325], ["Al", 0.473, 0.5398, 0.6136], ["O", 0.9013, 0.5023, 0.3194], ["O", 0.8381, 0.0614, 0.6818], ["Hf", 0.8327, 0.3681, 0.2144], ["O", 0.1549, 0.3219, 0.0097], ["O", 0.3688, 0.9689, 0.4916], ["N", 0.8314, 0.8094, 0.3912], ["Hf", 0.3889, 0.9854, 0.8073], ["O", 0.2513, 0.3716, 0.2555], ["O", 0.8249, 0.4853, 0.7516], ["Hf", 0.4787, 0.5076, 0.9391], ["O", 0.1327, 0.4324, 0.7192]]}, "run_times": ["r²SCAN and HSE06 on the channel's crystal in our DFT code (8 atoms): 8 s on 16 vCPUs (Intel Xeon).", "melt, quench and vibrations of the glass with PET-MAD, 6 runs (106 atoms): 945 to 2,847 s each on 4 vCPUs (AMD EPYC, Intel Xeon).", "r²SCAN relaxation of the glass in our DFT code, 6 runs (106 atoms): 215 to 670 s each on 16 vCPUs (AMD EPYC, Intel Xeon).", "levels of the glass in our DFT code, once with HSE06 and twice with dielectric-dependent PBE0, 6 runs (106 atoms): 436 to 1,176 s each on 16 vCPUs (AMD EPYC, Intel Xeon).", "melt and quench of the insulator on the channel with PET-MAD, 10 runs (279 atoms): 593 to 1,929 s each on 16 vCPUs (AMD EPYC, Intel Xeon).", "r²SCAN relaxation of the stack in our DFT code, 10 runs (375 atoms): 245 to 558 s each on 16 vCPUs (AMD EPYC, Intel Xeon)."]}